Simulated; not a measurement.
{"formula": "C12H12CaN2O8", "space_group": "P2_1/c", "property": "point defect", "of": {"defect": "C vacancy", "site": ["C", "4e", 0.2775, 0.5825, 0.0618]}, "method": {"name": "DD-RSH-CAM supercell at one k-point, with the atoms held where r²SCAN+rVV10 left them after a search in PBEsol, and corrected for its size", "program": "VASP 6.6.1, with our DFT code for the band gap and the permittivities, and pydefect 0.10.1 for the correction"}, "notes": ["The remaining notes are on the crystal's structure and ground state.", "The gap in r²SCAN+rVV10 is typically 20 to 30% too narrow, by our tests."], "caution": "Some of these results are doubtful; see the notes after them.", "values": {"stable_charges": null, "transition_levels": null}, "structure": {"cell": {"a": 7.77, "b": 9.825, "c": 8.766, "beta": 94.91}, "sites": [["Ca", "2a", 0, 0, 0], ["C", "4e", 0.0897, 0.2065, 0.3138], ["C", "4e", 0.1868, 0.5147, 0.9429], ["C", "4e", 0.1997, 0.1265, 0.4317], ["C", "4e", 0.2775, 0.5825, 0.0618], ["C", "4e", 0.3117, 0.194, 0.5384], ["C", "4e", 0.4025, 0.1232, 0.6541], ["O", "4e", 0.018, 0.1435, 0.2015], ["O", "4e", 0.0753, 0.1681, 0.8372], ["O", "4e", 0.2962, 0.5661, 0.5414], ["O", "4e", 0.4643, 0.5794, 0.2809], ["N", "4e", 0.3818, 0.5131, 0.1665], ["H", "4e", 0.1031, 0.5725, 0.8611], ["H", "4e", 0.2718, 0.6913, 0.0805], ["H", "4e", 0.3266, 0.1968, 0.0331], ["H", "4e", 0.3515, 0.5767, 0.4452], ["H", "4e", 0.38, 0.5162, 0.6113], ["H", "4e", 0.4903, 0.1707, 0.7405]], "relaxed_in": "r²SCAN+rVV10", "starting_structure": "a measured one from the Crystallography Open Database"}, "ground_state": {"method": "r²SCAN+rVV10", "program": "our DFT code", "energy_above_hull_meV_per_atom": 266, "magnetic_order": "none"}, "notes_on_the_results": {"notes": ["Charges from +2 to −2 were calculated, in a supercell of 140 atoms whose images lie 11.2 Å apart. There, at one mean-value k-point, away from Γ, VASP relaxed eleven defect structures with PBEsol, and then, with r²SCAN+rVV10, the best at each charge that the defect held. A relaxation stops, often at its first step in the second functional, once it is predicted to gain under 4 meV more in the first or 8 meV in the second, and that gain is counted. One that runs out of steps may have up to 50 meV left. The size correction (after Kumagai and Oba) uses a static permittivity of 3.4 to 5.4 by axis. Of three sites it is on the one that is lowest at a charge of 0, by 0.02 and 1.29 eV in PBEsol. Its other charges were started only there, and on another site its levels may differ. Of the six sites that C has, only three were calculated.", "VASP then ran DD-RSH-CAM on five of the defect's structures and on the perfect cell, with the atoms held. Those are the states that were stable in r²SCAN or might become so, and the hybrid hasn't tested any other charge. The valence-band top is the perfect cell's highest level, moved by r²SCAN's step from its k-point to the true top, and the gap of 5.8 eV is DD-RSH-CAM's by our DFT code. DD-RSH-CAM's share of exact exchange falls from 100% at short range to 35% at long range, which is the inverse of the crystal's electronic permittivity, and is half way between at 0.4 Å.", "Its levels in DD-RSH-CAM aren't settled, since not every run finished soundly.", "Counting from the valence-band top, the study from r²SCAN+rVV10's energies, in HSE06's gap of 3.9 eV, has (+1/0) at 0.40 eV; (0/−1) at 2.51 eV. That puts (+1/0) 3.49 eV and (0/−1) 1.38 eV below HSE06's conduction-band bottom.", "These further numbers aren't settled. By DD-RSH-CAM's own states, at +1, 0, −1 and −2, (+1/0) lies 1.29 eV above the valence-band top, and (0/−1) lies 2.11 eV below the conduction-band bottom."], "on_the_method": {"known_error": "This sort of defect wasn't checked systematically, but donors' levels deeper than 0.1 eV were 0.4 eV from measured ones on average, and anion vacancies' 0.2 eV."}}, "run_times": {"this_property": ["Our DFT code, r²SCAN DFPT permittivity and Born charges with their ground state (70 atoms, 16 k-points, further k-points of its own for the field's response): 34 s on 16 vCPUs (Intel Xeon).", "Our DFT code, RPA@r²SCAN dielectric matrix at one q-point with its ground state (70 atoms, 1 k-point, 2,782 empty bands, 100 eV screening cutoff): 3.3 min on 16 vCPUs (Intel Xeon).", "Our DFT code, DD-RSH-CAM single point (70 atoms, 8 k-points): 2.2 min on 32 vCPUs (Intel Xeon).", "Our DFT code, DD-RSH-CAM's screened stand-in single point with band energies (70 atoms, 8 k-points, bands at 3 k-points): 4.3 min on 32 vCPUs (Intel Xeon).", "Our DFT code, r²SCAN single point, 2 runs (70 atoms): 8 s (16 k-points) and 21 s (60 k-points) on 16 vCPUs (AMD EPYC).", "Our DFT code, r²SCAN single point with band energies, 4 runs (70 atoms): from 15 s (16 k-points, bands at 26 k-points) to 30 s (16 k-points, bands at 69 k-points) on 16 vCPUs, summing to 82 s.", "Our DFT code, HSE06 single point with band energies (70 atoms, 8 k-points, bands at 3 k-points): 2.9 min on 32 vCPUs (Intel Xeon).", "Our DFT code, r²SCAN DFPT Γ-point phonons, permittivity and Born charges with their ground state (70 atoms, 16 k-points, further k-points of its own for the field's response): 5.0 min on 16 vCPUs (Intel Xeon).", "pydefect, finite-size charge corrections, 15 runs: 2 to 5 s each on 4 vCPUs, summing to 42 s.", "Its runs, timed or not, include those on the perfect crystal, and the semilocal search for the defect's structures."]}}